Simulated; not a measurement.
{"formula": "BiIn2SnSe4", "space_group": "P2/m", "property": "relaxed structure and formation energy", "method": {"name": "r²SCAN+rVV10", "program": "our DFT code"}, "notes": ["A learned potential took the relaxation's first steps, and DFT finished it. No distortion of lower symmetry was looked for, except any that an order of spins or orbitals brings, so the crystal may be unstable against one.", "The hull is built from a list of measured and predicted phases of these elements, in the same method. Most of those were relaxed by a learned potential and then loosely by DFT, which in a few left the potential's cell as it was.", "Without spin–orbit coupling, which lowers free atoms of Tl, Pb, Bi and Po, the cohesive energy is too high.", "The states at the Fermi level are averaged over about 0.1 eV.", "A label such as In1 counts that element's sites, in the structure's order.", "Our list of phases has no other structure of this formula, so none was compared."], "values": {"formation_energy_eV_per_atom": -0.448, "energy_above_hull_meV_per_atom": 98, "cohesive_energy_eV_per_atom": 3.21, "band_gap_eV": 0.0, "states_at_fermi_level_per_eV_per_atom": 0.34, "unenhanced_sommerfeld_coefficient_mJ_per_K2_per_mol_of_atoms": 0.81, "density_g_per_cm3": 6.79, "volume_Å3_per_atom": 26.71, "magnetic_order": "none", "formation_energy_with_spin_orbit_eV_per_atom": -0.43, "band_gap_with_spin_orbit_eV": 0.0, "states_at_fermi_level_with_spin_orbit_per_eV_per_atom": 0.33, "dimensions_of_bonding": 3, "is_polar": false, "nearest_neighbours_Å": {"Bi–Se": 2.97, "In–Se": 2.99, "Sn–Se": 2.99}, "neighbours": {"Bi": "6 Se at 2.97 Å [BiSe₆ octahedron]", "In1": "6 Se at 2.99 Å [InSe₆ octahedron]", "In2": "6 Se at 3.01 Å [InSe₆ octahedron]", "Sn": "6 Se at 2.99 Å [SnSe₆ octahedron]", "Se1": "1 Bi at 2.97 Å, 2 Sn at 2.99 Å and 3 In (2 at 2.99 and 1 at 3.01 Å)", "Se2": "2 Bi at 2.97 Å, 1 Sn at 2.99 Å and 3 In (1 at 2.99 and 2 at 3.01 Å)"}, "lowest_mixture_of_other_formulas": [{"formula": "BiIn2Se4", "space_group": "P4/nnc", "share_of_atoms": 0.438, "formation_energy_eV_per_atom": -0.594, "structure_is_by_analogy": true}, {"formula": "SnSe", "space_group": "Pnma", "share_of_atoms": 0.25, "formation_energy_eV_per_atom": -0.478, "structure_is_from": "the Materials Project"}, {"formula": "BiInSe", "space_group": "Pnma", "share_of_atoms": 0.188, "formation_energy_eV_per_atom": -0.452, "structure_is_by_analogy": true}, {"formula": "InSe", "space_group": "R3m", "share_of_atoms": 0.125, "formation_energy_eV_per_atom": -0.654, "structure_is_from": "the Materials Project"}], "energy_above_that_mixture_meV_per_atom": 98}, "structure": {"cell": {"a": 7.31, "b": 4.206, "c": 7.362, "beta": 109.23}, "sites": [["Bi", "1a", 0, 0, 0], ["In", "1f", 0, 0.5, 0.5], ["In", "1g", 0.5, 0, 0.5], ["Sn", "1e", 0.5, 0.5, 0], ["Se", "2m", 0.2492, 0, 0.7518], ["Se", "2n", 0.2471, 0.5, 0.2464]], "relaxed_in": "r²SCAN+rVV10", "before_relaxation": {"source": "a calculated one from the Alexandria database", "space_group": "P2/m", "cell": {"a": 7.427, "b": 4.257, "c": 7.469, "beta": 109.27}, "sites": [["Bi", "1a", 0, 0, 0], ["In", "1f", 0, 0.5, 0.5], ["In", "1g", 0.5, 0, 0.5], ["Sn", "1e", 0.5, 0.5, 0], ["Se", "2m", 0.2491, 0, 0.7557], ["Se", "2n", 0.2462, 0.5, 0.2423]]}}, "notes_on_the_results": {"notes": ["The values with spin–orbit coupling rest on a further run, with no atom moved. All the others leave it out. In our tests on six compounds, our DFT code and VASP differed by 0.01 eV per atom on average in the coupling's effect on the formation energy. The coupling's change in the states at the Fermi level is only rough, above all near a band's edge, since its tetrahedra aren't corrected for the bands' curvature.", "Through its 6 Se, Bi shares edges with 2 Bi, 6 In and 4 Sn, and corners with 6 In. Through its 6 Se, In1 shares edges with 4 Bi, 6 In and 2 Sn, and corners with 6 Sn. Through its 6 Se, In2 shares edges with 2 Bi, 6 In and 4 Sn, and corners with 6 Bi. Through its 6 Se, Sn shares edges with 4 Bi, 6 In and 2 Sn, and corners with 6 In.", "The formation energy is relative to rhombohedral Bi, fcc In, grey Sn and trigonal Se.", "No lower state came from starting with parallel or opposed spins."], "on_the_method": {"known_error": "On compounds with a large volume per atom in our tests, it missed measured formation enthalpies by 0.06 eV per atom and volumes by 1.7% on average. Its competing phases and elements may have used any of our builds. Put on one zero, their energies agreed within 0.13 meV per atom in nine of ten, but about one magnetic run in fifty ended in another state."}}, "run_times": {"relaxation_and_ground_state": ["The learned potential PET-MAD, first guess at the structure, which DFT may not use (8 atoms): 12 s on 4 vCPUs (AMD EPYC).", "Our DFT code, r²SCAN+rVV10 single point, 4 runs (8 atoms): from 13 s (48 k-points, spin-polarised) to 15 s (200 k-points, light settings) on 4 vCPUs (AMD EPYC), summing to 55 s.", "Our DFT code, r²SCAN+rVV10 single point, 7 runs: from 8 s (8 atoms, 144 k-points, spin-polarised, light settings) to 12 s (16 atoms, 100 k-points, spin-polarised, light settings) on 16 vCPUs (AMD EPYC), summing to 74 s.", "Our DFT code, r²SCAN+rVV10 relaxation, 2 runs (8 atoms): 11 s (168 k-points, 4 steps) and 24 s (384 k-points, 5 steps) on 16 vCPUs.", "Our DFT code, r²SCAN+rVV10 single point with band energies (8 atoms, 240 k-points, bands at 299 k-points): 13 s on 16 vCPUs (AMD EPYC).", "Our DFT code, r²SCAN+rVV10 single point with density of states (8 atoms, 96 k-points, 768-point k-mesh for the density of states): 13 s on 16 vCPUs (AMD EPYC).", "Our DFT code, r²SCAN+rVV10+SOC single point with density of states (8 atoms, 96 k-points, 768-point k-mesh for the density of states): 34 s on 16 vCPUs (AMD EPYC).", "Together these used 50 vCPU-minutes."]}}